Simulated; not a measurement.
{"formula": "La3CuSiSe7", "space_group": "P6_3", "property": "barrier to an ion's migration", "of": {"ion": "Cu", "charge": 1, "mechanism": "interstitial", "path": "the easiest"}, "method": {"name": "HSE06 in a supercell, on paths from nudged elastic bands in the learned potential PET-MAD", "program": "The DFT code, with UPET 0.3.1 and ASE 3.30 for the paths", "known_error": "In our tests on 21 barriers of charged defects in insulators, nearly all of them vacancies, HSE06 missed the measured one by 0.16 eV on average and was too low in 17, where r²SCAN missed by 0.13 eV."}, "notes": ["The barrier is the least energy, above the lowest form of one isolated interstitial, at which the hops that were found join into an endless path. The energy to make the interstitial, its binding to other defects, and zero-point motion are left out.", "The supercell has 48 atoms and repeats every 10.7 Å, with the crystal's lattice held. The interstitial is made by adding Cu⁺, against a uniform background charge, so no polaron goes with it. The lattice is r²SCAN+rVV10's, and HSE06's own could give another barrier. Nothing is added to HSE06 for the dispersion forces that the ground state's method has. The potential has no notion of charge, so its own energies may be those of another charge.", "The potential's own figures, the hops' lengths and the size corrections come from structures that the learned potential PET-MAD relaxed and DFT didn't. The potential was trained on r²SCAN, and has no notion of charge.", "Each energy has its own size correction, for the strain between the defect and its periodic copies, which the potential finds in a cell of 288 atoms.", "HSE06 samples the supercell's whole zone with one special k-point.", "The limiting hop is that of DFT's path, and needn't be the one that sets the potential's own barrier.", "The search follows a limited number of forms and hops, and can miss a lower path.", "Fixed settings of the search for hops, unless a run says otherwise: BFGS relaxes the defect's forms to 0.015 eV/Å or for 150 steps, whichever comes first. Each hop is first relaxed halfway along, in up to 5 of the roomiest ways past the atoms in between. Only hops that may bear on a barrier, and a few more, get a band, by one of those ways. Another way gets one only if its middle lies below that band's top, so a lower way can be missed. A band starts with 5 to 9 images between its ends, and has springs of 1 eV/Å² and the improved tangent. FIRE moves it to 0.3 eV/Å or for 25 steps, and then, with its top image climbing and looser limits for the others, to 0.04 eV/Å or for 80 steps. A band that passes a resting place is split there. A top image that hasn't settled is then moved on its own, by BFGS. A hop is given up if its ends relax to other places, if over 0.12 eV/Å is left on its top image, or if an atom jumps over 2.2 Å between images. In a larger cell BFGS relaxes each form and saddle to 0.01 eV/Å or for 110 steps, with a saddle kept from moving along its unstable mode, or along its band if none is found. It counts as lost there if its fastest atom's distance to one of its 4 nearest neighbours changes by over 0.3 Å. Any band still running 120 minutes into the search is stopped, and so is any relaxation at 180 minutes.", "Fixed settings of the denser bands in PET-MAD: up to 12 hops that still have no saddle, and may decide the easiest path or the barrier that was asked for, get such bands from two starts, and keep the lower. Those have 7 to 35 images between their ends, whatever number the run has set, and springs of 5 eV/Å². FIRE moves them whole for up to 250 steps, and only then do their top images climb, by BFGS. They are given up 220 minutes into the search, and in this potential the search's other two limits on time are 180 minutes longer than usual.", "Fixed settings of DFT's correction of a hop: it takes up to 10 quasi-Newton steps, which start from the potential's force constants and move no atom over 0.2 Å. They end once the next is predicted to change the energy by under 0.02 eV, or 0.06 after the last that is allowed, and that change is added. A saddle whose first forces reach 0.15 eV/Å (rms) is also tested by a step off it, if any step is left. HSE06 takes its own such steps after the semilocal functional's, from that one's geometry and force constants wherever it has settled the cell.", "The remaining notes are on the crystal's structure and ground state.", "r²SCAN+rVV10 puts Cu's and Ag's filled d levels too high, so such a compound's gap is typically 0.6 to 1.1 eV too narrow, and can close."], "caution": "Some of these results are doubtful; see the notes after them.", "values": {"barrier_eV": 0.26, "path_crosses_the_crystal": "along c", "hops_calculated_in_DFT": [{"between": "form A and form A", "atoms_move_by_Å": [1.8, 1.5], "saddle_above_the_lowest_form_eV": 0.26}, {"between": "form A and form A", "atoms_move_by_Å": [1.8, 1.5], "saddle_above_the_lowest_form_eV": 0.26}, {"between": "form A and form A", "atoms_move_by_Å": [1.8, 1.5], "saddle_above_the_lowest_form_eV": 0.27}], "energy_above_the_lowest_form_eV": {"form B": 0.0, "form C": 0.03, "form D": 0.09, "form A": 0.15}, "neighbours_of_the_ion_that_moves_farthest": {"at_the_limiting_saddle": "3 Se at 2.40 to 2.55 Å, 2 La at 3.07 to 3.57 Å and 2 Cu at 2.41 Å", "nearest_other_atom_there": "Se at 3.23 Å", "nearest_Se_there_had_they_not_moved": "2.33 to 2.57 Å", "nearest_Se_when_it_is_on_its_lattice_site": "3 at 2.37 Å"}, "size_correction_in_the_barrier_eV": 0.02, "by_the_learned_potential_alone": {"barrier_eV": 0.03, "energies_along_the_limiting_hop_without_size_correction_eV": [0.01, 0.01, 0.02, 0.03, 0.01, 0.01, 0.0], "limiting_hop_bows_by_Å": 0.5}}, "structure": {"cell": {"a": 10.713, "c": 6.099}, "sites": [["La", "6c", 0.1281, 0.3565, 0], ["Cu", "2a", 0, 0, 0.4748], ["Si", "2b", "1/3", "2/3", 0.5874], ["Se", "2b", "1/3", "2/3", 0.2191], ["Se", "6c", 0.0899, 0.2516, 0.4855], ["Se", "6c", 0.1079, 0.5837, 0.7292]], "relaxed_in": "r²SCAN+rVV10", "starting_structure": "a calculated one from the Materials Project"}, "ground_state": {"method": "r²SCAN+rVV10", "program": "dft", "energy_above_hull_meV_per_atom": 0, "magnetic_order": "none"}, "notes_on_the_results": {"notes": ["As the potential relaxes it, without DFT, the interstitial can rest in several forms. Form A is at (0.07, 0.04, 0.25), with 3 Se at 2.42 to 2.55 Å, 1 more Se at 3.15 Å, 3 La at 3.21 to 3.50 Å and 2 Cu at 2.34 to 2.38 Å. Form B, which is 0.01 eV lower, is at (0.10, 0.47, 0.42), with 4 Se at 2.37 to 2.48 Å and 1 Si at 2.63 Å. Form C, which is as low, is at (0.60, 0.01, 0.00), with 3 Se at 2.29 to 2.33 Å, 3 La at 3.01 to 3.51 Å and 1 Si at 3.29 Å. Form D, which is 0.02 eV higher, is at (0.11, 0.65, 0.36), with 4 Se at 2.41 to 2.51 Å, 1 Si at 2.80 Å and 2 La at 3.00 to 3.15 Å.", "The search found no way from form B onto the endless path that is as low as the path itself, whose forms lie about 0.1 eV or more above that one. That difference is part of the barrier, which therefore suits interstitials that have had time to settle among their forms. One that is already on the path moves more easily.", "For comparison, r²SCAN+rVV10 by the DFT code puts the limiting saddle 0.16 eV above the same form of the interstitial, with the same correction for the cell's size, where HSE06 has 0.26.", "On the interstitial as r²SCAN+rVV10 had relaxed it, HSE06 found forces of 0.11 eV/Å (rms), and took 1 step, which moved atoms by up to 0.09 Å. On the saddle as r²SCAN+rVV10 had relaxed it, HSE06 found forces of 0.10 eV/Å (rms), and took 1 step, which moved atoms by up to 0.08 Å.", "Of 14 candidate hops, the potential has a finished band for 11. The search dropped 3 of the 14 beforehand, for lying over about 5 eV halfway or for sliding to another resting place. With no correction for the cell's size, it has the limiting hop's top at 0.03 eV. The lowest hops that this calculation left to the potential are one from form A to form A, of 1.09 Å in the ab plane, with its top at 0.02 eV; one from form B to form C, of 1.01 Å, at 0.06 eV; one from form B to form D, of 1.86 Å, at 0.20 eV.", "HSE06's barrier was sought only for the easiest path. In the semilocal functional, the easiest path takes 0.16 eV, and joining hops into one network in all three directions takes 0.37 eV, by a calculation that rests partly on structures which only the potential relaxed.", "In the supercell the potential has 0.02 eV for the saddle that limits its own easiest path, and on the same structures, with no atom moved, a second potential, PET-OMat, has 0.05 eV."]}, "run_times": {"this_property": ["HSE06 single point, 15 runs: from 31 s (24 atoms, 2×2×2 k-mesh) to 85 s (49 atoms, 1 k-point, charged cell) on 16 vCPUs (AMD EPYC), summing to 15 min.", "r²SCAN+rVV10 single point, 15 runs: from 14 s (24 atoms, 2×2×2 k-mesh) to 33 s (49 atoms, 1 k-point, charged cell) on 4 vCPUs (AMD EPYC), summing to 6.7 min.", "The learned potential PET-MAD, relaxations and nudged elastic bands for an interstitial's hops, then single points of the smaller cell in PET-OMat (49 atoms, at least 11 paths, minima and saddles relaxed again with 289 atoms): 14 min on 16 vCPUs (AMD EPYC).", "The learned potential PET-MAD, finite-difference Hessian to precondition DFT's steps, 7 runs (49 atoms): 32 to 41 s each on 4 vCPUs (AMD EPYC), summing to 4.4 min.", "Together these used 8.6 vCPU-hours."]}}